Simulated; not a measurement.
{"formula": "Ta3Mn4Al", "space_group": "P4/mmm", "property": "magnetic ground state among collinear orders", "method": {"name": "r²SCAN", "program": "dft", "known_error": "On metals of V to Ni other than oxides and halides in our tests, it told rightly whether a magnet has a net moment or is an antiferromagnet in 82 of 96, made strong magnets' net moments 14% too large on average, and gave moments to 13 of 22 that have no magnetic order. Its competing phases and elements may have used any of our builds. Put on one zero, their energies agreed within 0.13 meV per atom in nine of ten, but about one magnetic run in fifty ended in another state."}, "notes": ["The moments are spins alone, and a site's is that within a sphere whose radius is about 0.4 of its atom's shortest bond.", "A label such as Ta2 counts that element's sites, in the structure's order.", "The values with spin–orbit coupling rest on a further run, with no atom moved and the spins started along c. All the others leave it out.", "Moments that are too large can reverse the polarisation's sign, as they do in iron.", "In our tests r²SCAN made most magnetic metals' net moments too large, a few by over half. A weak moment can be several times too large, and even a large one may not be real.", "r²SCAN's large moments on Mn made several metals' volumes over 5% too large in our tests."], "caution": "Some of these results are doubtful; see the notes after them.", "values": {"magnetic_order": "ferromagnetic", "kind_of_order_is_decided_in_this_method": true, "net_moment_μB_per_formula_unit": 5.61, "magnetisation_T": 0.56, "site_moments_μB": {"Ta2": -0.28, "Mn1": 0.04, "Mn2": 3.27, "Al": -0.11}, "spin_polarisation_at_fermi_level_percent": -21, "with_spin_orbit": {"sizes_of_spin_moments_μB": {"Ta": {"from": 0.0, "to": 0.28}, "Mn": {"from": 0.04, "to": 3.26}}, "net_spin_moment_μB_per_formula_unit": 5.58}, "without_it_on_the_same_k_points": {"sizes_of_spin_moments_μB": {"Ta": {"from": 0.0, "to": 0.28}, "Mn": {"from": 0.04, "to": 3.27}}, "net_spin_moment_μB_per_formula_unit": 5.59}, "list_of_orders": [{"order": "parallel spins", "energy_meV_per_magnetic_atom": 0}, {"order": "spins opposed in none of the Mn2–Mn2 pairs at 3.06 Å, all at 3.08 Å and all at 9.38 Å", "energy_meV_per_magnetic_atom": 137}, {"order": "spins opposed in all of the Mn2–Mn2 pairs at 3.06 Å, all at 3.08 Å and all at 9.38 Å", "energy_meV_per_magnetic_atom": 345}, {"order": "spins opposed in all of the Mn2–Mn2 pairs at 3.06 Å, none at 3.08 Å and none at 9.38 Å", "energy_meV_per_magnetic_atom": 416}]}, "structure": {"cell": {"a": 3.059, "c": 12.466}, "sites": [["Ta", "1a", 0, 0, 0], ["Ta", "2g", 0, 0, 0.2432], ["Mn", "2h", 0.5, 0.5, 0.1227], ["Mn", "2h", 0.5, 0.5, 0.3764], ["Al", "1b", 0, 0, 0.5]], "relaxed_in": "r²SCAN", "starting_structure": "a calculated one from the Alexandria database"}, "ground_state": {"method": "r²SCAN", "program": "dft", "energy_above_hull_meV_per_atom": 68}, "notes_on_the_results": {"notes": ["By their coarse meshes of k-points, the list's energies can be several meV off.", "The polarisation is averaged over about 0.1 eV, and is negative since it favours the minority spin.", "The opposed moments on Ta are too small to count in the order's name, and over 0.5 μB they would make it ferrimagnetic.", "This is the lowest state found from 36 collinear starts. The list's distances and energies, per magnetic atom, are from rougher runs with fewer k-points, on one structure close to the final one. With the two compared states relaxed and with the full k-points, the best other state (spins opposed in none of the pairs at 3.06 Å, none at 3.08 Å and all at 9.38 Å) lies 76 meV per magnetic atom higher. The atoms that count as magnetic here are half of the Mn.", "The best other state has relaxed into a structure that differs from the ground state's by a strain of up to 4.5% and shifts of up to 0.13 Å. A start with parallel spins that is relaxed from there reaches no clearly lower form."]}}